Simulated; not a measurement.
{"formula": "Ba4Sr5", "space_group": "P6_3/mcm", "property": "orbital make-up of the electronic states", "method": {"name": "r²SCAN, with Löwdin's projections of the states", "program": "our DFT code", "known_error": "In our tests on 61 crystals, our DFT code and VASP agreed within 0.05 eV on a centre and 1 point on a share nine times in ten, but another choice of orbitals often changes a share by 10 to 60% of itself, and typically moves a centre by 0.1 eV, or by 0.3 for an early metal's d and 0.7 for a metal's p."}, "notes": ["Our DFT code projects the states on free atoms' orbitals, made orthogonal by Löwdin's method, and our own script averages over energy, so counts and shares are approximate.", "A shell's centre is the mean energy of the middle 80% of its filled states, over all its element's atoms, and its marks are the means around their 10% and 90% points. Its count includes its share of the bonds, so a formally empty shell has one too.", "Energies are from the Fermi level, and states are counted down to −17 eV. A shell may have gaps between its marks, so its centre is a mean and needn't be a level. Weight in a distant band can pull a mark far out, and the centre too.", "Densities of states are of both spins, and are converged to about 5%, except beside narrow peaks and in dips. Those at the Fermi level are averaged over about 0.1 eV, so beside a steep edge they take in its tail.", "The rest of the states lies in shells that aren't named, such as most elements' outer s, or in no orbital, as between the atoms. Most metals' empty p shells aren't projected on, so their neighbours' counts and shares take in part of that weight.", "The empty d shells of Ba and Sr are projected on for the shares, and not for the counts.", "The d shells of Ba and Sr are wide enough to take in part of the neighbours' states, so their weight at the Fermi level can be too high.", "These states are calculated without spin–orbit coupling, which would split Ba 5p."], "caution": "The crystal's structure or ground state is in some doubt; see the notes after the results.", "structure": {"cell": {"a": 12.265, "c": 8.404}, "sites": [["Ba", "2b", 0, 0, 0], ["Ba", "6g", 0.3391, 0, 0.25], ["Sr", "4d", "1/3", "2/3", 0], ["Sr", "6g", 0.666, 0, 0.25]], "relaxed_in": "r²SCAN", "starting_structure": "a calculated one from the Alexandria database"}, "values": {"filled_shells": {"Ba 5p": {"electrons_per_atom": 6.0, "centre_eV": -14.71, "lower_mark_eV": -14.8, "upper_mark_eV": -14.5}}, "states_at_the_fermi_level_per_eV_per_atom": 0.75, "mean_states_per_eV_per_atom_in_ranges_from_the_fermi_level": {"−1.5 to 0 eV": 0.96, "−0.3 to 0 eV": 0.97, "0 to 0.3 eV": 0.87, "0 to 1.5 eV": 1.62}, "shares_at_the_fermi_level_percent": {"Sr 4d": 40, "Ba 5d": 38, "the rest": 21}, "states_at_the_fermi_level_per_eV_per_atom_of_its_element": {"Ba 5d": 0.64, "Sr 4d": 0.54}}, "ground_state": {"method": "r²SCAN", "program": "our DFT code", "energy_above_hull_meV_per_atom": 21, "magnetic_order": "ferrimagnetic"}, "notes_on_the_results": {"notes": ["Within 1.5 eV of the Fermi level the density of states, per eV and atom and averaged over about 0.1 eV, is highest (2.12) at +0.95 eV. Within 1.5 eV of the Fermi level it is lowest (0.65) at the lower end of that range.", "The remaining notes are on the crystal's structure and ground state.", "DFT often gives a metal weak moments that the real one lacks, so this one's may not be real.", "In its magnetic order, a distortion strains the crystal by up to 0.5% and shifts atoms by up to 0.04 Å, which is averaged out in the structure that is given."]}, "run_times": {"this_property": ["Our DFT code, r²SCAN single point with density of states, with its SCF unconverged, 2 runs (36 atoms, 45 k-points, 192-point k-mesh for the density of states, spin-polarised): 23 min each on 16 vCPUs (Intel Xeon).", "Our DFT code, r²SCAN single point with density of states, 2 runs (36 atoms, 45 k-points, 192-point k-mesh for the density of states, spin-polarised): 44 to 52 min each on 32 vCPUs (Intel Xeon).", "Together these used 63 vCPU-hours.", "Of these, the runs added for the analysis of the shells (methods run: r²SCAN) used 34 vCPU-hours.", "Of these, the runs added for the analysis of the Fermi level (methods run: r²SCAN) used 29 vCPU-hours.", "A calculation may also rest on runs that weren't added for it."]}}